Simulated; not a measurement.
{"formula": "MgFe2O5", "space_group": "Cmcm", "property": "infrared spectrum", "method": {"name": "PBEsol+U (U = 3.5 eV on Fe), from the harmonic vibrations at Γ and the Born charges", "program": "dft", "known_error": "In our tests of r²SCAN on 200 measured infrared and Raman lines of 41 crystals, half of the frequencies were within 1.6% and nine in ten within 7%, soft ones worst, but no intensity was compared with a measurement; none of those tests was on a magnet or was in PBEsol+U."}, "notes": ["By symmetry, the optical modes are 8Ag + 5B1g + 3B2g + 8B3g, seen in Raman spectra alone; 7B1u + 7B2u + 4B3u, seen in infrared spectra alone; and 3Au, seen in neither.", "Only a few kinds of bond are examined in naming a mode's motion, so it may also stretch others.", "The magnetic order has less symmetry than the atoms, and the modes are averaged over its domains, so any splitting that it causes is left out.", "The lines are at their harmonic, transverse frequencies. Stability away from Γ wasn't calculated. Intensities are areas, averaged over directions and for a mole of the formula as it's written. A relative one has the largest as 100, and is null where symmetry forbids the line. Brackets give the direction of the field that is absorbed. Only the main shares of the kinetic energy are given.", "The remaining notes are on the crystal's structure and ground state.", "In our tests on oxides, the gap in r²SCAN with a U missed measured ones by 0.5 eV on average, and was about as often too wide as too narrow.", "r²SCAN+U can choose the wrong magnetic order, or give one to a crystal that really has none."], "caution": "Some of these results are doubtful; see the notes after them.", "structure": {"cell": {"a": 3.943, "b": 9.425, "c": 9.483}, "sites": [["Mg", "4c", 0, 0.2088, 0.25], ["Fe", "8f", 0, 0.1389, 0.5582], ["O", "4c", 0, 0.7818, 0.25], ["O", "8f", 0, 0.0446, 0.1146], ["O", "8f", 0, 0.3095, 0.0537]], "relaxed_in": "r²SCAN+U (U = 2.5 eV on Fe)", "starting_structure": "a calculated one from the Alexandria database"}, "values": {"infrared_active_lines": 18, "strongest_line_cm-1": null}, "ground_state": {"method": "r²SCAN+U", "program": "dft", "energy_above_hull_meV_per_atom": 156, "magnetic_order": "antiferromagnetic"}, "notes_on_the_results": {"notes": ["In r²SCAN+U the gap is under 0.3 eV, so the crystal was relaxed again in PBEsol+U, with a U of 3.5 eV on Fe. These results are for that crystal, and the structure that is given is the one from which it began. The new cell is 0.5% smaller, and its gap on the k-mesh is 0.25 eV. In PBEsol+U the gap is only 0.21 eV, under the 0.3 eV that we ask of an infrared spectrum. So the spectrum's numbers are only as calculated, and none but the number of lines counts as a value.", "The second strongest line, at 394 cm⁻¹, is 85% as strong as the strongest, so a small error could make them change places.", "The Born charges, as means over directions and each element's atoms, are 2.07 for Mg, 4.59 for Fe and −2.25 for O. A line's dipole needn't follow from the mean Born charges, since their principal values run from 1.69 to 2.65 for Mg, from 3.43 to 5.95 for Fe and from −6.12 to −0.69 for O.", "The remaining notes are on the crystal's structure and ground state.", "In its magnetic order, a distortion shifts atoms by up to 0.01 Å, which is averaged out in the structure that is given."]}, "run_times": {"this_property": ["PBEsol+U single point, 6 runs (32 atoms, 36 k-points, spin-polarised): 48 to 78 s each on 4 vCPUs (Intel Xeon), summing to 5.7 min.", "PBEsol+U single point, 2 runs (32 atoms, spin-polarised): 26 s (120 k-points) and 30 s (128 k-points) on 16 vCPUs (Intel Xeon).", "PBEsol+U search for the lowest filling of the orbitals (32 atoms, 12 k-points, spin-polarised, light settings): 27 s on 4 vCPUs (Intel Xeon).", "PBEsol+U relaxation (32 atoms, 60 k-points, spin-polarised, 5 steps): 32 s on 16 vCPUs (Intel Xeon).", "PBEsol+U single point with band energies, 3 runs (32 atoms, 120 k-points, spin-polarised): from 21 s (bands at 11 k-points) to 1.7 min (bands at 148 k-points) on 16 vCPUs (Intel Xeon), summing to 2.6 min.", "PBEsol+U DFPT Γ-point phonons, permittivity and Born charges with their ground state (32 atoms, 120 k-points, further k-points of its own for the field's response, spin-polarised): 23 min on 16 vCPUs (Intel Xeon).", "Together these used 7.5 vCPU-hours."]}}